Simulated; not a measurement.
{"formula": "Ba3Ge2Bi3", "space_group": "C2/m", "property": "Bader charges", "method": {"name": "r²SCAN+rVV10, with Bader's analysis of the density", "program": "our DFT code", "known_error": "In our tests on over 100 crystals, our DFT code's and VASP's mean charges of an element differed by 0.01 e in the median, and by about 0.3 e at most, in perchlorates, where our DFT code's match a calculation with all the electrons."}, "notes": ["Sites are numbered by element in the order of the structure's list, and are given only where an element's atoms differ by 0.05 e or more.", "A Bader charge is not an oxidation state: in a salt it's usually smaller, and in an alloy it also counts how the atoms share the space.", "Our own script averages the atoms' charges, and gives any maximum of the density on a bond between two like atoms of a non-metal or metalloid to those atoms.", "Electrons between the atoms, as in an electride, count as an atom's unless the density has a maximum there.", "The values leave out spin–orbit coupling."], "structure": {"cell": {"a": 22.865, "b": 4.973, "c": 4.945, "beta": 92.28}, "sites": [["Ba", "2a", 0, 0, 0], ["Ba", "4i", 0.1638, 0, 0.4995], ["Ge", "4i", 0.2698, 0, 0.0225], ["Bi", "2d", 0, 0.5, 0.5], ["Bi", "4i", 0.3899, 0, 0.0055]], "relaxed_in": "r²SCAN+rVV10", "starting_structure": "a calculated one from the Alexandria database"}, "values": {"mean_charges_e": {"Ba": 1.25, "Ge": -0.62, "Bi": -0.84}, "charges_of_unlike_sites_e": {"Ba1": 1.19, "Ba2": 1.28, "Bi1": -0.78, "Bi2": -0.87}, "mean_basin_volumes_Å3": {"Ba": 29.8, "Ge": 30.6, "Bi": 43.4}}, "ground_state": {"method": "r²SCAN+rVV10", "program": "our DFT code", "energy_above_hull_meV_per_atom": 73, "magnetic_order": "none"}, "run_times": {"this_property": ["Our DFT code, r²SCAN+rVV10 single point with Bader charges (8 atoms, 360 k-points): 18 s on 16 vCPUs (AMD EPYC)."]}}